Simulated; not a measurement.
{"material": "amorphous SiO₂/largely crystalline HfO₂ with an oxide layer of 50% Al and 50% Mg", "family": "dipole layers between amorphous silica and largely crystalline hafnia", "design": {"dopant": "Al", "codopant": "Mg", "share": 50}, "added_cations_1e14_per_cm2": {"Al": 3.63, "Mg": 3.63}, "method": "Learned potentials made this structure. NEP89 quenched the two films, and PET-MAD relaxed them, and then, with every mass set to 25 u, melted the middle of the stack at 5000 K, held it at 3200 K for 4.5 ps, cooled it to 1400 K in 9 ps and then to 100 K, and relaxed it. r²SCAN at 500 eV (PAW, Γ point, dipole correction) then relaxed it for up to 12 steps, towards 0.12 eV/Å. Atoms tagged 0 stayed where the potentials put them, and those tagged 2 moved as one body. The undoped stacks' and crystalline oxides' values were calculated beforehand in the DFT code, with the same PAW files. A threshold shift is the vacuum step of a blank, which is the same stack with a layer of HfO₂, less this stack's.", "check_against_measurements": "This method missed its check: for six elements, differences between mean shifts were 0.32 V off, where 0.25 was allowed and predicting no change gives 0.44. That supports a large change's direction, and not its size. The other quantities are unchecked. Measured with Al alone, in other stacks: +40 mV for each 10¹⁴/cm² (Suarez-Segovia et al., IEEE Electron Device Letters), and +0.12 V for 0.56 nm of its oxide (Zheng et al., IEEE Transactions on Electron Devices, 2022).", "limits": "There is no silicon channel, gate metal or fixed charge, and the layer was put at the interface by hand. The potentials have no explicit long-range electrostatics. PET-MAD's energies favour large dipoles more than r²SCAN's do, so it probably exaggerates differences between layers. The slab's free faces can set its gap. The melt's height is fixed by an assumed volume for each oxide, which the added thickness mostly repeats.", "note": "This is one small glass. Its step scatters from glass to glass by 0.6 to 1.2 V, depending on the layer, so only the mean of many is a prediction. A state's shares are as the DFT code divides it among the atoms, and another division would give other shares.", "zero_of_the_shifts": "The blank only adds HfO₂ to HfO₂, which should shift nothing, yet its vacuum step lies 0.26 ± 0.05 V from that of the stack with no layer, for an unknown cause. So the zero of these shifts is unsure by about that much, and those from the blank were mostly more negative than the measured ones.", "threshold_shift_of_all_cells_V": {"mean": -0.264, "standard_error": 0.083, "cells": 128, "mean_from_the_stack_with_no_layer": 0.0}, "r2SCAN": {"vacuum_step_hafnia_less_silica_eV": -0.755, "slab_gap_eV": 3.263, "highest_filled_state_shares": {"O": 0.93, "Si": 0.0, "Hf": 0.01, "Al": 0.04, "Mg": 0.02}, "lowest_empty_state_shares": {"O": 0.4, "Si": 0.0, "Hf": 0.6, "Al": 0.0, "Mg": 0.0}, "threshold_shift_V": -0.905, "largest_force_left_eV_per_angstrom": 0.111, "dopants": {"Al": {"effective_coordination_number": 4.33, "oxygen_bond_angstrom": 1.81, "share_of_its_oxygens_on_Si": 0.18, "share_of_its_oxygens_on_Hf": 0.82}, "Mg": {"effective_coordination_number": 3.97, "oxygen_bond_angstrom": 1.998, "share_of_its_oxygens_on_Si": 0.41, "share_of_its_oxygens_on_Hf": 0.76}}, "Si_O_Si_bridges": 43, "oxygens_on_one_Si": 10, "O_O_bonds": 0}, "structure_from_the_learned_potentials": {"cell_angstrom": [10.5, 10.5, 28.0], "elements": "O O O O O O Si O O O O Si O Si O O O O O O Si Si O O O Si O O Si Si O O Si O O O Si Si O O O Si O Si O Si O O O O O Si Si Si O O Si Si O Si O Si O Si O O O Si O O O Si O Hf Hf O O Hf O Hf Hf O O Hf O O Hf O O O O O Hf Hf Hf O O O O O O Hf O Hf O O O Hf O Hf O Hf Hf Hf O O Hf O O O O O O Hf O O O O O O O O Hf O O O Hf Hf O O Hf Hf O O O Al O O Al O Al Mg O Mg O Mg O Al O Mg O O", "tags": "011100101001001010101011100101000010110010110100011001110010010011011101122211221122222221111111222122221222111221111121211112221121122121222111111111111111111111", "positions_angstrom": [[5.513, 0.102, 5.378], [9.577, 0.467, 9.45], [5.185, 6.641, 12.409], [6.271, 6.805, 10.112], [1.048, 9.253, 6.141], [4.401, 6.578, 8.266], [4.327, 3.698, 9.48], [0.268, 1.223, 5.336], [6.482, 4.388, 11.565], [9.171, 1.807, 7.323], [7.974, 6.078, 5.208], [5.596, 2.993, 11.89], [6.774, 4.021, 6.187], [9.333, 6.546, 7.95], [8.317, 10.378, 11.671], [2.059, 8.61, 8.455], [10.057, 8.714, 10.81], [5.366, 3.629, 8.268], [9.631, 6.512, 9.564], [2.837, 3.448, 8.828], [5.244, 7.59, 9.146], [8.251, 4.642, 5.987], [4.325, 5.084, 10.354], [0.082, 6.449, 12.193], [5.353, 7.02, 18.504], [6.03, 10.327, 8.392], [4.247, 4.987, 6.224], [6.328, 0.113, 9.938], [10.263, 1.562, 8.475], [2.485, 8.521, 9.97], [8.074, 7.434, 7.395], [4.642, 2.486, 5.969], [9.298, 1.867, 5.703], [9.106, 3.44, 5.265], [0.225, 0.582, 11.795], [2.879, 0.58, 5.877], [6.79, 0.273, 11.499], [1.274, 5.214, 12.674], [4.71, 0.629, 7.851], [7.489, 8.835, 5.282], [6.617, 1.749, 12.071], [4.408, 0.924, 6.261], [1.667, 7.235, 10.485], [1.827, 0.646, 11.706], [7.22, 0.104, 7.338], [5.601, 5.692, 11.189], [5.75, 8.758, 8.155], [9.016, 5.047, 7.376], [2.831, 7.26, 6.321], [2.227, 1.977, 10.923], [2.314, 9.87, 10.795], [1.318, 0.357, 6.257], [1.547, 7.996, 7.047], [1.678, 3.234, 10.072], [8.985, 6.972, 18.804], [1.405, 4.381, 11.237], [7.268, 7.373, 5.962], [4.265, 6.544, 6.644], [6.116, 9.582, 12.37], [5.257, 3.793, 6.656], [1.049, 0.831, 7.794], [7.03, 5.562, 15.847], [5.643, 7.14, 6.002], [7.098, 10.354, 5.726], [4.829, 2.571, 10.501], [4.11, 8.279, 10.148], [0.276, 7.023, 7.33], [9.682, 10.28, 10.899], [8.444, 5.264, 15.083], [0.289, 2.865, 9.298], [8.124, 0.929, 5.065], [0.052, 7.196, 10.726], [2.008, 4.528, 19.283], [0.309, 1.715, 22.505], [0.31, 6.97, 22.503], [5.562, 2.868, 22.926], [8.389, 8.058, 13.983], [3.879, 0.342, 18.731], [9.063, 8.119, 22.928], [9.06, 9.554, 21.399], [2.265, 3.315, 17.517], [9.256, 1.585, 18.751], [2.054, 8.117, 22.929], [7.309, 6.971, 22.508], [7.309, 0.465, 20.918], [3.808, 0.465, 20.916], [2.059, 4.304, 21.406], [5.56, 8.119, 22.935], [9.06, 5.677, 22.876], [6.523, 1.908, 17.93], [0.497, 4.361, 17.146], [6.864, 4.546, 17.144], [8.831, 8.394, 17.458], [4.191, 6.805, 14.305], [7.556, 0.578, 18.907], [2.037, 10.054, 15.653], [7.313, 3.192, 21.112], [3.809, 5.716, 20.921], [0.312, 5.708, 20.923], [1.514, 1.414, 17.621], [0.311, 3.182, 21.114], [3.809, 6.967, 22.507], [5.556, 0.427, 22.873], [2.058, 9.552, 21.398], [3.342, 8.391, 13.316], [0.309, 8.432, 21.105], [2.062, 5.675, 22.878], [5.561, 4.308, 21.402], [5.622, 5.481, 15.041], [0.257, 0.336, 18.782], [1.853, 6.939, 18.257], [5.559, 9.556, 21.404], [9.063, 4.306, 21.405], [7.2, 5.766, 18.784], [5.575, 4.459, 19.277], [3.874, 4.628, 17.278], [3.679, 5.986, 18.747], [5.599, 10.032, 19.365], [2.057, 2.864, 22.934], [7.386, 9.844, 17.242], [3.81, 3.19, 21.117], [3.395, 7.428, 16.1], [3.941, 2.293, 18.365], [1.511, 8.15, 16.504], [2.675, 5.625, 13.361], [9.058, 0.425, 22.872], [3.81, 8.439, 21.119], [0.309, 0.458, 20.92], [9.032, 9.563, 19.278], [8.954, 4.574, 19.282], [7.308, 5.718, 20.924], [10.372, 1.831, 15.314], [9.784, 6.781, 14.358], [9.06, 2.867, 22.931], [5.558, 5.677, 22.876], [5.654, 8.194, 14.799], [7.31, 1.721, 22.501], [0.144, 5.587, 18.696], [7.308, 8.439, 21.117], [2.058, 0.422, 22.87], [3.808, 1.717, 22.502], [6.073, 0.827, 16.158], [2.152, 9.885, 19.259], [7.288, 6.97, 16.762], [4.582, 3.237, 13.041], [2.145, 9.396, 14.018], [2.336, 0.432, 13.192], [0.082, 9.428, 17.307], [5.4, 3.371, 17.673], [4.61, 10.178, 16.924], [1.41, 1.261, 15.724], [4.656, 8.488, 12.006], [0.284, 4.828, 13.916], [5.36, 8.242, 16.809], [0.953, 8.071, 14.466], [4.105, 3.501, 14.794], [7.015, 0.18, 14.628], [6.926, 9.08, 13.97], [10.181, 7.073, 16.389], [10.06, 3.686, 15.396], [2.501, 2.712, 15.614], [5.327, 2.637, 15.951]]}, "structure_after_r2SCAN": {"cell_angstrom": [10.5, 10.5, 28.0], "elements": "O O O O O O Si O O O O Si O Si O O O O O O Si Si O O O Si O O Si Si O O Si O O O Si Si O O O Si O Si O Si O O O O O Si Si Si O O Si Si O Si O Si O Si O O O Si O O O Si O Hf Hf O O Hf O Hf Hf O O Hf O O Hf O O O O O Hf Hf Hf O O O O O O Hf O Hf O O O Hf O Hf O Hf Hf Hf O O Hf O O O O O O Hf O O O O O O O O Hf O O O Hf Hf O O Hf Hf O O O Al O O Al O Al Mg O Mg O Mg O Al O Mg O O", "tags": "011100101001001010101011100101000010110010110100011001110010010011011101122211221122222221111111222122221222111221111121211112221121122121222111111111111111111111", "positions_angstrom": [[5.513, 0.102, 5.378], [9.561, 0.436, 9.416], [5.055, 6.592, 12.412], [6.234, 6.765, 10.137], [1.048, 9.253, 6.141], [4.401, 6.578, 8.266], [4.324, 3.672, 9.475], [0.268, 1.223, 5.336], [6.398, 4.347, 11.628], [9.171, 1.807, 7.323], [7.974, 6.078, 5.208], [5.54, 2.92, 11.897], [6.774, 4.021, 6.187], [9.333, 6.546, 7.95], [8.272, 10.29, 11.644], [2.059, 8.61, 8.455], [10.073, 8.698, 10.822], [5.366, 3.629, 8.268], [9.602, 6.508, 9.559], [2.837, 3.448, 8.828], [5.238, 7.588, 9.163], [8.251, 4.642, 5.987], [4.287, 5.049, 10.348], [0.012, 6.368, 12.156], [5.056, 6.698, 18.455], [6.03, 10.327, 8.392], [4.247, 4.987, 6.224], [6.308, 0.098, 9.94], [10.263, 1.562, 8.475], [2.464, 8.492, 9.973], [8.074, 7.434, 7.395], [4.642, 2.486, 5.969], [9.298, 1.867, 5.703], [9.106, 3.44, 5.265], [0.163, 0.613, 11.742], [2.879, 0.58, 5.877], [6.743, 0.2, 11.516], [1.125, 5.091, 12.659], [4.71, 0.629, 7.851], [7.489, 8.835, 5.282], [6.576, 1.682, 12.084], [4.408, 0.924, 6.261], [1.645, 7.197, 10.471], [1.767, 0.599, 11.716], [7.22, 0.104, 7.338], [5.537, 5.658, 11.213], [5.75, 8.758, 8.155], [9.016, 5.047, 7.376], [2.831, 7.26, 6.321], [2.222, 1.927, 10.942], [2.271, 9.838, 10.793], [1.318, 0.357, 6.257], [1.547, 7.996, 7.047], [1.686, 3.185, 10.071], [8.668, 6.651, 18.726], [1.346, 4.321, 11.214], [7.268, 7.373, 5.962], [4.265, 6.544, 6.644], [6.043, 9.486, 12.34], [5.257, 3.793, 6.656], [1.049, 0.831, 7.794], [6.767, 5.265, 15.767], [5.643, 7.14, 6.002], [7.098, 10.354, 5.726], [4.833, 2.529, 10.468], [4.088, 8.263, 10.159], [0.276, 7.023, 7.33], [9.643, 10.258, 10.874], [8.185, 5.002, 14.995], [0.29, 2.844, 9.3], [8.124, 0.929, 5.065], [0.034, 7.168, 10.724], [1.66, 4.21, 19.179], [-0.053, 1.37, 22.4], [-0.052, 6.625, 22.398], [5.2, 2.524, 22.822], [8.182, 7.858, 13.998], [3.515, 0.053, 18.634], [8.702, 7.775, 22.823], [8.699, 9.21, 21.294], [1.93, 3.049, 17.412], [8.844, 1.237, 18.645], [1.693, 7.773, 22.824], [6.947, 6.627, 22.403], [6.947, 0.121, 20.814], [3.447, 0.121, 20.812], [1.698, 3.959, 21.302], [5.198, 7.774, 22.831], [8.698, 5.333, 22.772], [6.15, 1.576, 17.833], [0.163, 4.087, 17.023], [6.554, 4.218, 17.032], [8.515, 8.076, 17.381], [3.986, 6.661, 14.305], [7.161, 0.207, 18.796], [1.72, 9.843, 15.618], [6.951, 2.847, 21.007], [3.448, 5.372, 20.816], [-0.049, 5.364, 20.819], [1.109, 1.184, 17.532], [-0.051, 2.838, 21.009], [3.447, 6.623, 22.403], [5.195, 0.083, 22.768], [1.697, 9.208, 21.293], [3.111, 8.224, 13.275], [-0.052, 8.088, 21.0], [1.701, 5.331, 22.773], [5.199, 3.964, 21.297], [5.365, 5.27, 14.959], [-0.115, 0.057, 18.676], [1.542, 6.637, 18.189], [5.197, 9.212, 21.299], [8.702, 3.962, 21.3], [6.893, 5.417, 18.691], [5.236, 4.123, 19.165], [3.551, 4.351, 17.171], [3.37, 5.688, 18.659], [5.218, 9.683, 19.257], [1.696, 2.52, 22.83], [6.967, 9.434, 17.158], [3.448, 2.846, 21.012], [3.149, 7.238, 16.076], [3.582, 2.002, 18.269], [1.236, 7.923, 16.486], [2.509, 5.416, 13.421], [8.697, 0.08, 22.767], [3.449, 8.095, 21.014], [-0.053, 0.114, 20.815], [8.673, 9.231, 19.174], [8.624, 4.242, 19.17], [6.947, 5.373, 20.819], [10.054, 1.581, 15.125], [9.561, 6.551, 14.33], [8.698, 2.522, 22.827], [5.196, 5.332, 22.771], [5.435, 8.077, 14.775], [6.948, 1.377, 22.396], [-0.186, 5.276, 18.592], [6.947, 8.095, 21.012], [1.696, 0.078, 22.765], [3.447, 1.373, 22.398], [5.692, 0.572, 16.054], [1.794, 9.565, 19.115], [7.008, 6.644, 16.704], [4.465, 3.076, 13.004], [1.904, 9.201, 13.994], [2.188, 0.272, 13.214], [-0.276, 9.163, 17.2], [5.048, 3.071, 17.575], [4.234, 9.923, 16.836], [1.063, 1.03, 15.618], [4.514, 8.449, 12.071], [0.057, 4.654, 13.814], [5.164, 8.052, 16.839], [0.728, 7.84, 14.443], [3.764, 3.312, 14.698], [6.825, 0.017, 14.622], [6.762, 8.918, 13.976], [9.928, 6.789, 16.342], [9.772, 3.44, 15.244], [2.163, 2.47, 15.504], [4.95, 2.366, 15.853]]}, "run_times": ["melt and quench of 2 cells with the learned potential PET-MAD, 64 runs (162 atoms): 2,383 to 5,736 s each on 4 vCPUs (AMD EPYC, Intel Xeon).", "r²SCAN relaxation, 128 runs (162 atoms): 90 to 1,083 s each on 16 vCPUs (AMD EPYC, Intel Xeon).", "HSE06 single point, 4 runs (162 atoms): 473 to 665 s each on 16 vCPUs (AMD EPYC, Intel Xeon)."]}